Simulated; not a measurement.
{"material": "amorphous Ta₀.₈Zr₀.₂O₂.₄ on Si", "family": "amorphous insulators on silicon, germanium and other cubic channels", "design": {"channel": "Si", "host": "Ta", "guest": "Zr", "share": 0.2, "nitrogen": 0}, "what": "one periodic stack of amorphous Ta₀.₈Zr₀.₂O₂.₄ and Si(001), with two interfaces", "formula": "Ta24Zr6O88Si88", "method": "A stack is periodic, with two abrupt interfaces on Si(001), and has no native oxide, interlayer, hydrogen or fixed charge. The insulator has just enough extra anions to take the electrons of the faces' cut bonds. The insulator was melted and quenched between the faces by the learned potential PET-MAD, with every mass set to 25 u, under restraints that keep the channel whole, its back bonds free of anions, the anions apart and the film unpolarised. Then r²SCAN relaxed it for up to about eight steps at one k-point, with the channel's inner planes held, and lined up the two sides by the potentials at their atoms. The insulator's edges are medians over 6 cells of the glass alone, which PET-MAD quenched and r²SCAN relaxed. They are from PBE0 with 1/ε∞ of exact exchange, in one snapshot of PET-MAD's zero-point and 300 K vibrations. The channel's edges are HSE06's at r²SCAN's lattice, with the valence edge raised as spin–orbit coupling raises r²SCAN's. The code is our DFT code, but for the channel's lattice and spin–orbit shift and the glass's ε∞, which are VASP's.", "check_against_measurements": {"summary": "This method failed its check, against internal photoemission from one group on 12 channels and photoemission from seven groups on silicon. Between channels, a change in the insulator's conduction edge over the channel's valence edge was 0.68 eV off (root mean square), where 0.5 was allowed and predicting no change gives 0.70. A change of insulator was 0.69 eV off for electrons, against 0.64, and 0.87 for holes, against 0.92. Without silica, both were about twice as far off as predicting no change. Against internal photoemission, the conduction edges of insulators other than silica lay 0.5 eV too low on silicon, on average, and 0.5 eV too high on germanium. Barriers for holes were 0.7 eV too high on average, and Al₂O₃'s and HfO₂'s on silicon 0.9 to 2.3 eV too high. Nine of the alloy channels weren't compared, SiGe among them. The channel's gap, which the barrier for electrons subtracts, is unchecked, as are the density, the permittivity and the bonds.", "properties": {}}, "caveats": ["The potential feels no long-range field, and it sets where the ions near the interface end up, and so the interface's dipole. Melting eight pairs again in r²SCAN moved their mean barriers by up to 0.7 eV, and the standard errors leave that out.", "A stack has a gap if r²SCAN gives it over 0.3 eV at its one k-point. The others are averaged in, and the mean is unsound if they are the majority.", "By our own rule, a cell is partly crystallised if its cations' strongest Bragg peak is over half a perfect crystal's. Glassy ones have 0.15 to 0.4 of it, and some lie between.", "The hybrid's gaps of these glasses can miss those of real films by about 2 eV either way. Silica's is 9.9 eV against a measured 8.9 (Afanas'ev and Stesmans, 2000)."], "against_photoemission": "This very pair wasn't compared. In the check's Ta₂O₅ on Si, the barrier for holes is 0.53 eV above one group's measured value. This design may miss by another amount.", "this_stack": {"electron_barrier_ev": 0.511, "hole_barrier_ev": 3.936, "r2scan_gap_at_one_k_point_ev": 0.644}, "mean_of_all_stacks": {"electron_barrier_ev": 0.73, "hole_barrier_ev": 3.716, "percent_with_a_gap": 100.0}, "partly_crystallised": false, "strongest_bragg_peak_of_the_cations": 0.215, "mean_atom_of_the_channel_faces": {"bonds_to_insulator_anions": 2.0, "bonds_to_insulator_cations": 0.0, "bonds_along_the_face": 0.0, "share_with_under_four_bonds": 0.0}, "largest_force_left_ev_angstrom": 0.519, "quench_ps": 13.8, "structure_from_learned_potential": {"lattice_angstrom": [[10.88, 0.0, 0.0], [0.0, 10.88, 0.0], [0.0, 0.0, 31.6]], "sites_fractional": [["Si", 0.0236, 0.0089, 0.4313], ["Si", 0.2086, 0.2336, 0.4316], ["Si", 0.9654, 0.4883, 0.4317], ["Si", 0.2627, 0.7824, 0.4344], ["Si", 0.4634, 0.9938, 0.4344], ["Si", 0.7715, 0.275, 0.4276], ["Si", 0.5269, 0.5019, 0.4324], ["Si", 0.7266, 0.7145, 0.4353], ["Si", 0.1124, 0.3805, 0.3889], ["Si", 0.3636, 0.1318, 0.3885], ["Si", 0.1304, 0.8778, 0.3848], ["Si", 0.372, 0.6228, 0.3953], ["Si", 0.6302, 0.3769, 0.3834], ["Si", 0.8764, 0.1197, 0.39], ["Si", 0.6196, 0.8751, 0.3956], ["Si", 0.8643, 0.6244, 0.3855], ["Si", 0.9968, 0.2479, 0.345], ["Si", 0.2514, 0.0035, 0.3428], ["Si", 0.9988, 0.7495, 0.3449], ["Si", 0.2497, 0.5015, 0.3476], ["Si", 0.4975, 0.2491, 0.345], ["Si", 0.7455, 0.9958, 0.3479], ["Si", 0.4976, 0.7486, 0.3485], ["Si", 0.7501, 0.501, 0.3411], ["Si", 0.125, 0.125, 0.3013], ["Si", 0.375, 0.375, 0.3013], ["Si", 0.125, 0.625, 0.3013], ["Si", 0.375, 0.875, 0.3013], ["Si", 0.625, 0.125, 0.3013], ["Si", 0.875, 0.375, 0.3013], ["Si", 0.625, 0.625, 0.3013], ["Si", 0.875, 0.875, 0.3013], ["Si", 0.0, 0.0, 0.2582], ["Si", 0.25, 0.25, 0.2582], ["Si", 0.0, 0.5, 0.2582], ["Si", 0.25, 0.75, 0.2582], ["Si", 0.5, 0.0, 0.2582], ["Si", 0.75, 0.25, 0.2582], ["Si", 0.5, 0.5, 0.2582], ["Si", 0.75, 0.75, 0.2582], ["Si", 0.125, 0.375, 0.2152], ["Si", 0.375, 0.125, 0.2152], ["Si", 0.125, 0.875, 0.2152], ["Si", 0.375, 0.625, 0.2152], ["Si", 0.625, 0.375, 0.2152], ["Si", 0.875, 0.125, 0.2152], ["Si", 0.625, 0.875, 0.2152], ["Si", 0.875, 0.625, 0.2152], ["Si", 0.0, 0.25, 0.1721], ["Si", 0.25, 0.0, 0.1721], ["Si", 0.0, 0.75, 0.1721], ["Si", 0.25, 0.5, 0.1721], ["Si", 0.5, 0.25, 0.1721], ["Si", 0.75, 0.0, 0.1721], ["Si", 0.5, 0.75, 0.1721], ["Si", 0.75, 0.5, 0.1721], ["Si", 0.125, 0.125, 0.1291], ["Si", 0.375, 0.375, 0.1291], ["Si", 0.125, 0.625, 0.1291], ["Si", 0.375, 0.875, 0.1291], ["Si", 0.625, 0.125, 0.1291], ["Si", 0.875, 0.375, 0.1291], ["Si", 0.625, 0.625, 0.1291], ["Si", 0.875, 0.875, 0.1291], ["Si", 0.9956, 0.0022, 0.0846], ["Si", 0.2519, 0.253, 0.0856], ["Si", 0.9991, 0.5002, 0.0853], ["Si", 0.2425, 0.7603, 0.089], ["Si", 0.4998, 0.9994, 0.0852], ["Si", 0.7546, 0.2452, 0.0866], ["Si", 0.4996, 0.5004, 0.0865], ["Si", 0.7532, 0.7472, 0.0843], ["Si", 0.1285, 0.3795, 0.0425], ["Si", 0.3772, 0.1292, 0.0419], ["Si", 0.1259, 0.8803, 0.0423], ["Si", 0.3716, 0.6395, 0.0503], ["Si", 0.6278, 0.3692, 0.0459], ["Si", 0.8807, 0.1319, 0.0393], ["Si", 0.6317, 0.8778, 0.0425], ["Si", 0.8734, 0.6183, 0.039], ["Si", 0.0125, 0.2616, 0.9945], ["Si", 0.2206, 0.0393, 0.001], ["Si", 0.029, 0.7259, 0.002], ["Si", 0.2401, 0.5329, 0.0059], ["Si", 0.529, 0.2291, 0.0002], ["Si", 0.7344, 0.022, 0.9982], ["Si", 0.4987, 0.7491, 0.0048], ["Si", 0.7727, 0.454, 0.9995], ["Ta", 0.4244, 0.2342, 0.8716], ["Zr", 0.6763, 0.0576, 0.7561], ["O", 0.6933, 0.4552, 0.9522], ["Zr", 0.9951, 0.7483, 0.4918], ["O", 0.5277, 0.9935, 0.6596], ["O", 0.2761, 0.294, 0.8896], ["O", 0.7869, 0.9203, 0.6403], ["O", 0.2768, 0.9874, 0.8307], ["O", 0.5881, 0.4571, 0.7797], ["O", 0.4976, 0.5591, 0.8973], ["O", 0.368, 0.8848, 0.4489], ["O", 0.9864, 0.9276, 0.4715], ["O", 0.2969, 0.1003, 0.6799], ["O", 0.3512, 0.888, 0.7609], ["O", 0.0247, 0.2161, 0.851], ["O", 0.8789, 0.357, 0.9869], ["Ta", 0.8778, 0.8549, 0.9156], ["O", 0.6881, 0.2304, 0.4678], ["O", 0.5844, 0.2186, 0.6378], ["O", 0.1516, 0.5058, 0.8601], ["Ta", 0.6481, 0.837, 0.8443], ["O", 0.4731, 0.3138, 0.7097], ["O", 0.9944, 0.7477, 0.5548], ["O", 0.4435, 0.0855, 0.8989], ["O", 0.7728, 0.7213, 0.9004], ["O", 0.0806, 0.0323, 0.643], ["O", 0.7932, 0.405, 0.6103], ["O", 0.7043, 0.9164, 0.7198], ["O", 0.8901, 0.0924, 0.7049], ["O", 0.4359, 0.8303, 0.9673], ["Ta", 0.3383, 0.0577, 0.7812], ["O", 0.3626, 0.2559, 0.6298], ["Zr", 0.0065, 0.0914, 0.7573], ["O", 0.053, 0.2945, 0.9449], ["O", 0.6025, 0.9565, 0.8063], ["Ta", 0.686, 0.5657, 0.6256], ["O", 0.1941, 0.113, 0.7587], ["O", 0.6275, 0.4938, 0.6793], ["O", 0.4981, 0.3974, 0.4705], ["O", 0.7882, 0.9522, 0.9557], ["O", 0.0807, 0.2907, 0.643], ["Ta", 0.5358, 0.2437, 0.4971], ["O", 0.6851, 0.2247, 0.7296], ["O", 0.027, 0.8978, 0.7279], ["O", 0.3328, 0.5014, 0.9659], ["O", 0.4876, 0.0856, 0.4764], ["O", 0.1335, 0.6256, 0.9877], ["O", 0.2769, 0.0081, 0.9547], ["Ta", 0.197, 0.1671, 0.6342], ["O", 0.6084, 0.7251, 0.6304], ["O", 0.5367, 0.8623, 0.889], ["O", 0.1508, 0.4693, 0.7709], ["O", 0.6235, 0.252, 0.549], ["O", 0.2389, 0.4317, 0.5618], ["O", 0.9757, 0.7846, 0.9583], ["Zr", 0.0917, 0.3487, 0.8883], ["O", 0.204, 0.1518, 0.5759], ["O", 0.5565, 0.6231, 0.9831], ["Ta", 0.6312, 0.8638, 0.6674], ["O", 0.622, 0.6098, 0.4489], ["Ta", 0.6339, 0.391, 0.7266], ["O", 0.2639, 0.8307, 0.8941], ["O", 0.0267, 0.9889, 0.8128], ["O", 0.2325, 0.7392, 0.696], ["O", 0.8074, 0.4402, 0.7348], ["O", 0.2416, 0.2975, 0.4772], ["O", 0.7809, 0.7306, 0.8186], ["O", 0.0118, 0.776, 0.6438], ["O", 0.8328, 0.0981, 0.795], ["O", 0.8712, 0.3758, 0.4453], ["O", 0.6278, 0.1233, 0.9839], ["O", 0.4899, 0.3105, 0.9581], ["O", 0.5452, 0.4645, 0.5981], ["O", 0.3669, 0.6154, 0.7668], ["Ta", 0.8692, 0.6228, 0.8533], ["O", 0.1112, 0.1372, 0.9971], ["Ta", 0.3882, 0.9194, 0.9185], ["O", 0.1808, 0.723, 0.8117], ["O", 0.0205, 0.3071, 0.5492], ["Ta", 0.9076, 0.086, 0.8524], ["Ta", 0.2031, 0.2957, 0.5369], ["O", 0.9163, 0.4609, 0.8902], ["Ta", 0.932, 0.66, 0.602], ["O", 0.3797, 0.465, 0.8308], ["Ta", 0.9684, 0.4525, 0.7551], ["Ta", 0.5435, 0.5237, 0.8343], ["Ta", 0.9482, 0.3421, 0.6019], ["Ta", 0.3734, 0.7465, 0.7314], ["O", 0.878, 0.1736, 0.6158], ["O", 0.1175, 0.1206, 0.4459], ["O", 0.1768, 0.7497, 0.4739], ["Zr", 0.1357, 0.8666, 0.8476], ["O", 0.4841, 0.0837, 0.7394], ["O", 0.9882, 0.7447, 0.8708], ["O", 0.3997, 0.258, 0.5419], ["O", 0.7804, 0.6257, 0.576], ["O", 0.4123, 0.19, 0.8148], ["O", 0.0035, 0.5671, 0.4725], ["Ta", 0.4619, 0.1647, 0.6803], ["Ta", 0.5001, 0.4909, 0.9491], ["O", 0.7152, 0.5097, 0.8557], ["O", 0.995, 0.2816, 0.7559], ["Ta", 0.908, 0.0417, 0.6499], ["O", 0.0131, 0.51, 0.6051], ["O", 0.5675, 0.3386, 0.8736], ["Zr", 0.758, 0.3694, 0.8974], ["O", 0.8048, 0.1968, 0.8851], ["O", 0.8121, 0.7473, 0.4748], ["O", 0.7843, 0.9432, 0.8665], ["O", 0.9322, 0.5241, 0.8075], ["O", 0.9995, 0.9769, 0.8929], ["Ta", 0.0591, 0.7552, 0.6994], ["O", 0.5229, 0.7603, 0.7054], ["Ta", 0.2343, 0.5551, 0.8111], ["O", 0.0052, 0.6061, 0.7222], ["O", 0.8281, 0.6278, 0.6535], ["O", 0.547, 0.6915, 0.8263], ["Ta", 0.5076, 0.3023, 0.5925]]}, "structure_after_r2scan": {"lattice_angstrom": [[10.88, 0.0, 0.0], [0.0, 10.88, 0.0], [0.0, 0.0, 31.6]], "sites_fractional": [["Si", 0.0236, 0.0062, 0.4295], ["Si", 0.2078, 0.2314, 0.4312], ["Si", 0.9667, 0.4905, 0.4303], ["Si", 0.2636, 0.7818, 0.4337], ["Si", 0.4634, 0.9935, 0.4333], ["Si", 0.7746, 0.2768, 0.4256], ["Si", 0.53, 0.5022, 0.4308], ["Si", 0.7283, 0.715, 0.4342], ["Si", 0.1144, 0.381, 0.3892], ["Si", 0.364, 0.1322, 0.3885], ["Si", 0.1318, 0.8759, 0.3841], ["Si", 0.373, 0.622, 0.3956], ["Si", 0.6314, 0.377, 0.3824], ["Si", 0.8766, 0.1187, 0.3896], ["Si", 0.6205, 0.8761, 0.396], ["Si", 0.8649, 0.6261, 0.3848], ["Si", 0.9977, 0.2484, 0.345], ["Si", 0.2514, 0.0036, 0.3424], ["Si", 0.9995, 0.7498, 0.3443], ["Si", 0.2506, 0.5014, 0.3473], ["Si", 0.4977, 0.2488, 0.3445], ["Si", 0.7456, 0.9959, 0.3474], ["Si", 0.4983, 0.7488, 0.3487], ["Si", 0.7513, 0.5019, 0.3405], ["Si", 0.125, 0.125, 0.3013], ["Si", 0.375, 0.375, 0.3013], ["Si", 0.125, 0.625, 0.3013], ["Si", 0.375, 0.875, 0.3013], ["Si", 0.625, 0.125, 0.3013], ["Si", 0.875, 0.375, 0.3013], ["Si", 0.625, 0.625, 0.3013], ["Si", 0.875, 0.875, 0.3013], ["Si", 0.0, 0.0, 0.2582], ["Si", 0.25, 0.25, 0.2582], ["Si", 0.0, 0.5, 0.2582], ["Si", 0.25, 0.75, 0.2582], ["Si", 0.5, 0.0, 0.2582], ["Si", 0.75, 0.25, 0.2582], ["Si", 0.5, 0.5, 0.2582], ["Si", 0.75, 0.75, 0.2582], ["Si", 0.125, 0.375, 0.2152], ["Si", 0.375, 0.125, 0.2152], ["Si", 0.125, 0.875, 0.2152], ["Si", 0.375, 0.625, 0.2152], ["Si", 0.625, 0.375, 0.2152], ["Si", 0.875, 0.125, 0.2152], ["Si", 0.625, 0.875, 0.2152], ["Si", 0.875, 0.625, 0.2152], ["Si", 0.0, 0.25, 0.1721], ["Si", 0.25, 0.0, 0.1721], ["Si", 0.0, 0.75, 0.1721], ["Si", 0.25, 0.5, 0.1721], ["Si", 0.5, 0.25, 0.1721], ["Si", 0.75, 0.0, 0.1721], ["Si", 0.5, 0.75, 0.1721], ["Si", 0.75, 0.5, 0.1721], ["Si", 0.125, 0.125, 0.1291], ["Si", 0.375, 0.375, 0.1291], ["Si", 0.125, 0.625, 0.1291], ["Si", 0.375, 0.875, 0.1291], ["Si", 0.625, 0.125, 0.1291], ["Si", 0.875, 0.375, 0.1291], ["Si", 0.625, 0.625, 0.1291], ["Si", 0.875, 0.875, 0.1291], ["Si", 0.9991, 0.9995, 0.0837], ["Si", 0.2556, 0.2477, 0.0846], ["Si", 0.0015, 0.4948, 0.0848], ["Si", 0.2443, 0.7569, 0.089], ["Si", 0.5025, 0.9968, 0.085], ["Si", 0.7552, 0.245, 0.0852], ["Si", 0.5002, 0.5005, 0.086], ["Si", 0.7556, 0.7431, 0.0841], ["Si", 0.1317, 0.3734, 0.0412], ["Si", 0.3805, 0.1207, 0.0395], ["Si", 0.1276, 0.8717, 0.0412], ["Si", 0.3715, 0.638, 0.0489], ["Si", 0.6239, 0.3675, 0.0437], ["Si", 0.8821, 0.1288, 0.0375], ["Si", 0.6324, 0.8726, 0.0421], ["Si", 0.8736, 0.6094, 0.0383], ["Si", 0.0307, 0.2384, 0.9939], ["Si", 0.2326, 0.0182, 0.9977], ["Si", 0.0312, 0.7137, 0.0025], ["Si", 0.243, 0.5267, 0.0053], ["Si", 0.5315, 0.2222, 0.9977], ["Si", 0.7359, 0.0149, 0.9982], ["Si", 0.4987, 0.7486, 0.003], ["Si", 0.7658, 0.4538, 0.9971], ["Ta", 0.4561, 0.2222, 0.8815], ["Zr", 0.7245, 0.0231, 0.7541], ["O", 0.6897, 0.4688, 0.9501], ["Zr", 0.9959, 0.7485, 0.4923], ["O", 0.5938, 0.9764, 0.6704], ["O", 0.2985, 0.2748, 0.8926], ["O", 0.8288, 0.9164, 0.6385], ["O", 0.3214, 0.9573, 0.8444], ["O", 0.6343, 0.4211, 0.7826], ["O", 0.4967, 0.5426, 0.8948], ["O", 0.3678, 0.8853, 0.4484], ["O", 0.986, 0.9246, 0.47], ["O", 0.351, 0.103, 0.6758], ["O", 0.395, 0.8606, 0.7708], ["O", 0.0507, 0.203, 0.8509], ["O", 0.8585, 0.3527, 0.9747], ["Ta", 0.885, 0.8501, 0.9166], ["O", 0.692, 0.2307, 0.4663], ["O", 0.5841, 0.1968, 0.6348], ["O", 0.186, 0.4833, 0.8583], ["Ta", 0.6732, 0.8071, 0.8448], ["O", 0.5052, 0.302, 0.7112], ["O", 0.9951, 0.7539, 0.5578], ["O", 0.4721, 0.0716, 0.9067], ["O", 0.7808, 0.7181, 0.8947], ["O", 0.1113, 0.0446, 0.6515], ["O", 0.8164, 0.4124, 0.6222], ["O", 0.7621, 0.8748, 0.7227], ["O", 0.9174, 0.0657, 0.7127], ["O", 0.4545, 0.8285, 0.9619], ["Ta", 0.3844, 0.0286, 0.7923], ["O", 0.3653, 0.2924, 0.6264], ["Zr", 0.0491, 0.0664, 0.7627], ["O", 0.0547, 0.2767, 0.9437], ["O", 0.6438, 0.9218, 0.8021], ["Ta", 0.6968, 0.5605, 0.6285], ["O", 0.2424, 0.08, 0.7678], ["O", 0.6579, 0.4857, 0.6849], ["O", 0.5005, 0.3967, 0.4691], ["O", 0.7889, 0.9432, 0.9552], ["O", 0.1096, 0.3088, 0.6502], ["Ta", 0.5421, 0.2437, 0.4955], ["O", 0.701, 0.1891, 0.7202], ["O", 0.0704, 0.8785, 0.7363], ["O", 0.3341, 0.4877, 0.9654], ["O", 0.4896, 0.0868, 0.4751], ["O", 0.1353, 0.6159, 0.9858], ["O", 0.2792, 0.9884, 0.9498], ["Ta", 0.2288, 0.1862, 0.6377], ["O", 0.6093, 0.7149, 0.6305], ["O", 0.5426, 0.8452, 0.8811], ["O", 0.1864, 0.4474, 0.7694], ["O", 0.6266, 0.2519, 0.5479], ["O", 0.2487, 0.4532, 0.5539], ["O", 0.9735, 0.7684, 0.9585], ["Zr", 0.1179, 0.3323, 0.8888], ["O", 0.2115, 0.1626, 0.581], ["O", 0.551, 0.62, 0.982], ["Ta", 0.6868, 0.8313, 0.6692], ["O", 0.6254, 0.6087, 0.448], ["Ta", 0.6704, 0.3671, 0.7272], ["O", 0.2687, 0.7921, 0.8978], ["O", 0.0613, 0.9723, 0.8189], ["O", 0.2707, 0.7268, 0.7007], ["O", 0.8479, 0.3978, 0.7316], ["O", 0.236, 0.2931, 0.4782], ["O", 0.8116, 0.7055, 0.8145], ["O", 0.0447, 0.7712, 0.6513], ["O", 0.8664, 0.0778, 0.7957], ["O", 0.8726, 0.3777, 0.444], ["O", 0.6336, 0.1187, 0.9826], ["O", 0.4977, 0.2986, 0.9527], ["O", 0.5657, 0.4621, 0.6014], ["O", 0.4055, 0.5906, 0.7674], ["Ta", 0.8926, 0.6041, 0.8517], ["O", 0.1222, 0.1166, 0.9941], ["Ta", 0.3932, 0.9044, 0.9123], ["O", 0.2123, 0.6973, 0.8105], ["O", 0.035, 0.3196, 0.5577], ["Ta", 0.9286, 0.0743, 0.8554], ["Ta", 0.217, 0.3058, 0.5381], ["O", 0.953, 0.4528, 0.8916], ["Ta", 0.9441, 0.6777, 0.6074], ["O", 0.4138, 0.4304, 0.8278], ["Ta", 0.0048, 0.4274, 0.7554], ["Ta", 0.5782, 0.4862, 0.837], ["Ta", 0.9745, 0.354, 0.611], ["Ta", 0.4147, 0.7288, 0.7353], ["O", 0.9063, 0.1847, 0.6265], ["O", 0.1175, 0.1173, 0.4443], ["O", 0.176, 0.7502, 0.4732], ["Zr", 0.16, 0.8307, 0.8491], ["O", 0.5179, 0.0616, 0.7475], ["O", 0.0059, 0.731, 0.8711], ["O", 0.4042, 0.2638, 0.5426], ["O", 0.7979, 0.6152, 0.5819], ["O", 0.4512, 0.1625, 0.8254], ["O", 0.004, 0.5699, 0.4714], ["Ta", 0.5146, 0.1409, 0.6891], ["Ta", 0.5023, 0.4856, 0.9479], ["O", 0.7479, 0.4948, 0.8623], ["O", 0.0404, 0.2566, 0.7571], ["Ta", 0.9401, 0.0425, 0.655], ["O", 0.0261, 0.5292, 0.6125], ["O", 0.6005, 0.3277, 0.8761], ["Zr", 0.803, 0.3593, 0.909], ["O", 0.829, 0.1886, 0.8851], ["O", 0.8143, 0.746, 0.4742], ["O", 0.803, 0.9322, 0.8647], ["O", 0.9576, 0.4971, 0.8068], ["O", 0.0068, 0.9712, 0.8987], ["Ta", 0.098, 0.7386, 0.7053], ["O", 0.5624, 0.7453, 0.7089], ["Ta", 0.2724, 0.5284, 0.8099], ["O", 0.0369, 0.5847, 0.7234], ["O", 0.8205, 0.6744, 0.6584], ["O", 0.5847, 0.6551, 0.8269], ["Ta", 0.5149, 0.3012, 0.5933]]}, "definitions": "The barrier for holes is the channel's valence edge less the insulator's, and that for electrons is the insulator's conduction edge less the channel's. By our own rule, the glass's valence edge passes over one filled level for every 20 anions, which in oxides usually puts it 0.2 to 0.7 eV under the highest, and with nitrogen can put it further. Its conduction edge passes over up to as many empty levels that are spread over fewer than ten atoms.", "run_times": ["r²SCAN and HSE06 on the channel's crystal in our DFT code (8 atoms): 26 s on 16 vCPUs (Intel Xeon).", "melt, quench and vibrations of the glass with PET-MAD, 6 runs (102 atoms): 1,715 to 2,335 s each on 4 vCPUs (AMD EPYC).", "r²SCAN relaxation of the glass in our DFT code, 6 runs (102 atoms): 155 to 706 s each on 16 vCPUs (AMD EPYC, Intel Xeon).", "levels of the glass in our DFT code, once with HSE06 and twice with dielectric-dependent PBE0, 6 runs (102 atoms): 249 to 494 s each on 16 vCPUs (AMD EPYC, Intel Xeon).", "melt and quench of the insulator on the channel with PET-MAD, 10 runs (206 atoms): 583 to 1,269 s each on 16 vCPUs (AMD EPYC, Intel Xeon).", "r²SCAN relaxation of the stack in our DFT code, 10 runs (206 atoms): 92 to 296 s each on 16 vCPUs (AMD EPYC, Intel Xeon)."]}